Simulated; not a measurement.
{"formula": "ErNiGe2", "space_group": "Cmcm", "property": "Bader charges", "method": {"name": "r²SCAN, with Bader's analysis of the density", "program": "our DFT code", "known_error": "In our tests on ten compounds of lanthanides with 4f in the core, our DFT code's charge on the lanthanide was 0.03 to 0.08 e higher than VASP's, and no other element's differed by more."}, "notes": ["Sites are numbered by element in the order of the structure's list, and are given only where an element's atoms differ by 0.05 e or more.", "A Bader charge is not an oxidation state: in a salt it's usually smaller, and in an alloy it also counts how the atoms share the space.", "Our own script averages the atoms' charges, and gives any maximum of the density on a bond between two like atoms of a non-metal or metalloid to those atoms.", "Electrons between the atoms, as in an electride, count as an atom's unless the density has a maximum there.", "The remaining notes are on the crystal's structure and ground state.", "A real form can lie above another if it is made at high pressure or temperature. DFT can also misrank two forms, as r²SCAN puts rutile above anatase, and hcp Co above bcc.", "Er is calculated as trivalent, with its 4f electrons held in the core, so their moment and levels are left out. Its PAW file is pslibrary's, regenerated with an added f projector that was set by agreement with VASP."], "values": {"mean_charges_e": {"Er": 1.65, "Ni": -0.6, "Ge": -0.52}, "charges_of_unlike_sites_e": {"Ge1": -0.81, "Ge2": -0.23}, "mean_basin_volumes_Å3": {"Er": 16.0, "Ni": 14.2, "Ge": 19.3}}, "structure": {"cell": {"a": 4.032, "b": 16.691, "c": 4.089}, "sites": [["Er", "4c", 0, 0.108, 0.25], ["Ni", "4c", 0, 0.3226, 0.25], ["Ge", "4c", 0, 0.4585, 0.25], ["Ge", "4c", 0, 0.7489, 0.25]], "relaxed_in": "r²SCAN", "starting_structure": "a calculated one from the Materials Project"}, "ground_state": {"method": "r²SCAN", "program": "our DFT code", "energy_above_hull_meV_per_atom": 6, "magnetic_order_without_4f_moments": "none"}, "notes_on_the_results": {"notes": ["The remaining notes are on the crystal's structure and ground state.", "The crystal lies 6 meV per atom above another structure of this formula, a measured one (COD 4310638) in space group Immm."]}, "run_times": {"this_property": ["Our DFT code, r²SCAN single point with Bader charges (8 atoms, 630 k-points): 45 s on 4 vCPUs (AMD EPYC)."]}}